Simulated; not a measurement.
{"step": "Al(CH3CH(CH2)CH3)F* → Al(CH3CH(CH2)CH3)* + F*", "abbreviations": {"CH3CH(CH2)CH3": "isobutyl, C4H9"}, "face": "NiAl(110)", "about": "Part of a network of reactions for the thermal atomic layer deposition of NiAl on itself. The slab was cut from the crystal at rev-vdW-DF2's lattice (a = 2.881 Å), and is 6.2 Å thick, with its lowest 50% of atoms held and Al and Ni outermost. In rev-vdW-DF2 it had the lowest surface energy of 8 endings of 5 low-index faces that aren't polar, each in its smallest cell, at chemical potentials midway between those of the film's equilibria with its two neighbouring solids. In rev-vdW-DF2's tests of this slab with Cl, CO and an adatom, a finer k-mesh than the energies' moved an energy of adsorption by up to 0.02 eV (1.2%), a wider cell (where the site was the same) by 0.01 eV (1.1%), and more held layers by 0.04 eV (2.9%), where the percentages are of those energies' mean size.", "method": "Plane-wave PAW DFT in our DFT code. rev-vdW-DF2 made the structures and vibrations, from starts that learned potentials proposed, and r²SCAN+rVV10, optB88-vdW and RPBE are single points on those structures. optB88-vdW is close kin to rev-vdW-DF2, so their agreement shows little, and RPBE has no dispersion, so it binds large fragments too weakly. A star marks what is adsorbed. Each fragment is alone in its cell on a clean face, where a film that grows is crowded and rough. Energies are electronic, with no zero-point energy unless they say so. The slab is Al32Ni32, with its lowest 32 atoms held, in a cell of 0.94 nm² by 25 Å, with a dipole correction. Its k-mesh is 2×2 shifted for structures and 3×3 for energies, which are extrapolated from a Gaussian smearing of 0.2 eV. Each energy had a search for lower electronic states. rev-vdW-DF2's also tested for a magnet, and the other methods have spin only where it found one. Wavenumbers are with the slab held still, so by the reduced mass the stretch of a bond to one of its atoms is too low, by up to about half where that atom is much the lighter. Reactants and products are each at their lowest found, and apart, from runs that aren't among those timed here. Atoms count as bonded within 1.22 times the sum of their covalent radii plus 0.1 Å, and hollows of different stacking aren't told apart.", "search": "The learned potential PET-MAD began 18 scans and 40 guesses with the bonds half made, and refined the lowest, which it also tried at 24 other places. Another learned potential climbed from 32 copies of the lowest tops. DFT tried 3 of the lowest paths, and a lower one may exist. Moves between sites and conformers are taken to be faster than the step. One calculator jumped between all these structures, which is the likely cause of any warning on its trajectory's energy.", "known_errors": ["Against 15 barriers of small molecules on Ru, Rh, Ir and NiAl, derived from measurements (three are those of functionals that match molecular beams, one of them RPBE), the mean absolute error was 0.41 eV (46% of the mean size) in rev-vdW-DF2, 0.50 (55%) in r²SCAN+rVV10, 0.35 (39%) in optB88-vdW and 0.16 (18%) in RPBE. On average rev-vdW-DF2 put the 7 from the gas 0.56 eV (77%) too low, the 5 splittings on the surface 0.29 eV (31%) too low and the 3 recombinations 0.28 eV (22%) too high. In rev-vdW-DF2, 29 differences between them of over 0.2 eV (0.87 on average) were 58% off, and 86% had the right sign. So rev-vdW-DF2 missed our pass mark (0.2 eV and 25%, with differences under 50% off and 85% right in sign). RPBE met it. Trends between faces are barely tested. No measured case had a halogen, a precursor or a large ligand, or was on Mo or a silicide.", "In all 26 whole reactions that were checked against tabulated enthalpies (of metal halides, carbonyls and RuO₄), all four methods put the way from the gaseous precursor to the film too far uphill, by a mean 1.6 to 1.9 eV a molecule (47% to 57% of the mean size). Their spread doesn't show this error, and how it's shared among the steps is unknown.", "A random 162 steps were searched again on PET-MAD alone, about three times as hard and from another seed. In rev-vdW-DF2 its top was over 0.1 eV lower (about 14% of a typical barrier) in 24, and that much higher in 11. Only 10 of the lower ones were converged saddles that lead to the products, and those were at most 0.5 eV lower.", "As a test of the program alone, VASP made r²SCAN+rVV10 single points on the same structures for 1099 steps of smaller fragments without spin. Its barriers differed from our DFT code's by a mean 0.004 eV (0.6% of their mean size), and by at most 0.03."], "outcome": "The top is a saddle that was converged on DFT's forces, with a negative curvature along its mode. DFT relaxations from its two sides gave the structures before and after it. Those could stop at 0.05 eV/Å, so either may be a shelf and no true minimum.", "top_above_the_reactants_eV": {"rev-vdW-DF2": 0.7, "r²SCAN+rVV10": 0.8, "optB88-vdW": 0.67, "RPBE": 0.61, "range": "0.19 eV, 27% of their mean size (0.13 eV without RPBE)"}, "reaction_energy_eV": {"rev-vdW-DF2": 0.79, "r²SCAN+rVV10": 0.86, "optB88-vdW": 0.78, "RPBE": 0.64, "range": "0.22 eV, 29% of their mean size (0.08 eV without RPBE)", "signs": "agree"}, "rates": {"about": "By transition-state theory, at kT/h over the highest in free energy of the top and the two sides, with no tunnelling, diffusion or count of equivalent paths. Where two fragments meet, a constant is per site, and is to be multiplied by both coverages. The adsorbate's atoms vibrate harmonically on a rigid slab, with imaginary modes and those under 50 cm⁻¹ raised to that, which understates the entropy of what is loosely bound.", "°C": [200, 300, 400], "forward": {"rev-vdW-DF2_zero_point_change_to_the_top_eV": -0.02, "rev-vdW-DF2_prefactor_over_the_top_at_300_°C_per_s": "7.0e+12", "log10_rate_constant_per_s": {"rev-vdW-DF2": [5.3, 6.8, 7.8], "r²SCAN+rVV10": [4.4, 5.9, 7.0], "optB88-vdW": [5.5, 7.0, 8.0], "RPBE": [6.5, 7.6, 8.4], "range": [2.1, 1.7, 1.4], "range_without_RPBE": [1.1, 1.1, 1.0]}}, "backward": {"rev-vdW-DF2_zero_point_change_to_the_top_eV": -0.01, "rev-vdW-DF2_prefactor_over_the_top_at_300_°C_per_s": "1.5e+12", "log10_rate_constant_per_s": {"rev-vdW-DF2": [13.0, 13.0, 12.9], "r²SCAN+rVV10": [12.8, 12.7, 12.7], "optB88-vdW": [13.0, 13.1, 13.0], "RPBE": [12.5, 12.5, 12.5], "range": [0.5, 0.6, 0.5], "range_without_RPBE": [0.2, 0.4, 0.3]}}}, "in_rev-vdW-DF2": {"apart": {"Al(CH3CH(CH2)CH3)F*": "Al to 2 Al and 2 Ni; F to 1 Al", "Al(CH3CH(CH2)CH3)*": "Al to 2 Al and 2 Ni", "F*": "F to 1 Al"}, "along_the_path": {"before": {"eV_against_the_top_on_the_structures_mesh": -0.66, "parting_Al1–F15_Å": 1.83, "bonded": "Al to 2 Al and 2 Ni; F to 1 Al"}, "top": {"eV_against_the_top_on_the_structures_mesh": 0.0, "parting_Al1–F15_Å": 2.75, "bonded": "Al to 2 Al and 2 Ni; F to 1 Al"}, "after": {"eV_against_the_top_on_the_structures_mesh": -0.01, "parting_Al1–F15_Å": 3.45, "bonded": "Al to 2 Al and 2 Ni; F to 1 Al"}}, "at_the_top": {"bonds_to_the_slab_Å": {"Al1–Ni(s)": [2.31, 2.54], "Al1–Al(s)": [2.8, 2.93], "F15–Al(s)": [1.74]}, "own_bonds_Å": {"Al1–C2": 1.97, "C2–C5": 1.54, "C5–C7": 1.53, "C5–C11": 1.53}, "bader_charge_e": 0.02, "bader_charges_e": {"Al1": 1.59, "C2": -0.69, "C5": 0.09, "C7": 0.01, "C11": 0.02, "F15": -0.91}, "work_function_eV": {"clean": 4.89, "with_it": 4.64}, "d_band_centre_of_the_bonded_atoms_when_clean_eV": -1.53, "largest_move_of_a_slab_atom_Å": 0.37, "wavenumbers_cm-1": "74i 31 36 61 82 86 112 129 177 222 245 277 343 365 481 492 607 652 786 896 941 944 995 1002 1149 1160 1178 1286 1312 1351 1367 1386 1424 1436 1440 1452 2876 2893 2910 2911 2956 2968 2979 2999 3008", "structure_Å": "Al1 0.00 0.00 1.82; C2 -0.17 -0.06 3.78; H3 0.80 -0.42 4.15; H4 -0.92 -0.84 4.01; C5 -0.55 1.27 4.47; H6 -0.61 1.07 5.55; C7 -1.93 1.76 4.02; H8 -1.92 2.03 2.94; H9 -2.71 0.99 4.16; H10 -2.24 2.66 4.57; C11 0.51 2.35 4.24; H12 1.50 2.01 4.57; H13 0.59 2.60 3.17; H14 0.26 3.27 4.78; F15 2.64 0.71 2.06; Al(s) -2.02 1.00 -0.05; Al(s) 1.43 -1.48 -0.09; Ni(s) 0.48 0.96 -0.22; Ni(s) -1.06 -1.32 -0.07; Al(s) 3.00 0.94 0.37"}}, "notes": ["In rev-vdW-DF2, r²SCAN+rVV10, optB88-vdW the top lies below the reactants or the products, so the barrier is only the rise to the higher of those."], "run_times": ["a search for a fragment's poses with the learned potential PET-MAD (79 atoms): 740 s on 16 vCPUs (Intel Xeon).", "a search for a step's saddles with the learned potential PET-MAD (79 atoms): 1,374 s on 16 vCPUs (Intel Xeon).", "rev-vdW-DF2 search for a saddle and its ends in our DFT code, with the learned potential PET-MAD choosing the steps (79 atoms): 507 s on 16 vCPUs (AMD EPYC).", "rev-vdW-DF2 relaxation of a slab in our DFT code (64 atoms): 23 s on 16 vCPUs (AMD EPYC).", "rev-vdW-DF2 single point on a slab in our DFT code, with a search for lower electronic states, 3 runs (64 to 79 atoms): 12 to 632 s each on 16 vCPUs (AMD EPYC, Intel Xeon).", "r²SCAN+rVV10 single point on a slab in our DFT code, with a search for lower electronic states, 2 runs (64 to 79 atoms): 68 to 228 s each on 16 vCPUs (AMD EPYC, Intel Xeon).", "optB88-vdW single point on a slab in our DFT code, with a search for lower electronic states, 2 runs (64 to 79 atoms): 25 to 88 s each on 16 vCPUs (AMD EPYC, Intel Xeon).", "RPBE single point on a slab in our DFT code, with a search for lower electronic states, 2 runs (64 to 79 atoms): 17 to 68 s each on 16 vCPUs (AMD EPYC, Intel Xeon).", "searches for saddles and their ends with a learned potential, and not DFT (79 atoms): 9 s on one shared H100.", "rev-vdW-DF2 force constants of an adsorbate by finite differences in our DFT code, 3 runs (79 atoms): 259 to 354 s each on 16 vCPUs (AMD EPYC)."]}